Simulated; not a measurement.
{"formula": "Nb3Mo2Fe", "space_group": "Cmmm", "property": "magnetocrystalline anisotropy and orbital moments", "method": {"name": "r²SCAN with spin–orbit coupling, in the projected form, by second variation, summed by tetrahedra", "program": "dft", "known_error": "On 20 ferromagnetic metals in our tests, given their measured structures and orders, it had the measured easy direction for 16 and the anisotropy constant within a factor of two for 10, but another order can reverse its sign. r²SCAN has no unique form for spins that can tilt. On 60 random magnets with small cells, in the DFT code but with smearing, older PAW data and coarser k-meshes, the spin–orbit part in its multicollinear form, which we trust less, differed from the projected form's by a median of 21%, and had the other sign for 6. In the projected form, second variation came within 10% of self-consistent runs for 56 of the 58 of those that had both."}, "notes": ["The anisotropy is for 0 K, and includes the dipolar energy. We haven't tested the orbital moments against measurements.", "An element's sites are numbered as they come in the structure.", "The remaining notes are on the crystal's structure and ground state.", "r²SCAN puts the magnetic metals Cr, Fe and Co too low in energy beside many of their compounds, so one that has been made can seem unstable, most of all where that element is among its competing phases.", "r²SCAN can give a metal moments that are too large, or that the real one lacks, and can choose the wrong order."], "structure": {"cell": {"a": 4.512, "b": 13.553, "c": 6.325}, "sites": [["Nb", "4k", 0, 0, 0.2509], ["Nb", "8n", 0, 0.3326, 0.2525], ["Mo", "2b", 0.5, 0, 0], ["Mo", "2c", 0.5, 0, 0.5], ["Mo", "4i", 0, 0.1674, 0], ["Fe", "4j", 0, 0.1671, 0.5]], "relaxed_in": "r²SCAN", "starting_structure": "a calculated one from the Alexandria database"}, "values": {"anisotropy_constant_MJ_per_m3": 0.14, "anisotropy_energy_meV_per_magnetic_atom": 0.087, "easy_axis": "c", "hard_axis": "b", "direction_is_clear_of_the_k_point_error": true, "spin_magnetisation_T": 0.16, "orbital_moments_μB": {"spins along c": {"Nb1": -0.008, "Nb2": -0.01, "Mo1": 0.002, "Mo3": 0.003, "Fe": 0.062}, "spins along a": {"Nb1": -0.015, "Nb2": -0.011, "Mo1": 0.001, "Mo3": 0.001, "Fe": 0.062}}}, "ground_state": {"method": "r²SCAN", "program": "dft", "energy_above_hull_meV_per_atom": 60, "magnetic_order": "ferromagnetic"}, "notes_on_the_results": {"notes": ["Spin–orbit coupling is added to the collinear state by second variation. In r²SCAN the spin moments within atomic spheres are Nb1 −0.21, Nb2 −0.27, Mo1 0.09, Mo2 0.18, Mo3 0.12, Fe 2.28 μB.", "The easiest direction is c. Spins along a cost 0.087 meV per magnetic atom more, and along b, the hardest, 0.106. The barrier between the first two is K = 0.143 MJ/m³, to within about 0.021 from the k-points and how they are summed.", "In meV per magnetic atom, the energy along a less that along c is made of +0.122 from spin–orbit coupling in second variation with smearing, −0.026 from removing the smearing and −0.010 from the dipolar fields between the atoms (without a sample's shape). Half the change in each element's spin–orbit energy is Nb +0.142, Mo −0.025, Fe +0.004. That splits what two elements cause together equally between them, and would add up to the first part if second order were exact.", "Orbital moments are means over a site's atoms, projected on orthogonalised (Löwdin) atomic orbitals, in second variation, and positive where parallel to the atom's spin.", "The anisotropy field 2|K|/M would be 2.29 T and the hardness 2.69, but no field, magnetic hardness or energy product is given as a value where μ₀M is under 0.2 T.", "The dipolar part is summed over the spin density of the run without spin–orbit coupling. It leaves out each atom's field on itself, taking an atom to be all the points that lie nearest to it.", "In its projected form, r²SCAN sees the spin density only along the direction that is being tested, so a tilt of the spins away from that direction has no exchange field.", "The finest k-mesh has 2,400 points. The directions' energies are summed on it by tetrahedra, which have no smearing but converge more slowly with the k-mesh. The density, the spin and orbital moments and the elements' shares have a Gaussian smearing of 0.1 eV. The PAW data and the cutoff, of 561 eV, are the defaults of the DFT code."]}, "run_times": {"this_property": ["r²SCAN single point (12 atoms, 300 k-points, spin-polarised): 39 s on 8 vCPUs (Intel Xeon).", "NumPy and SciPy, dipolar sum over the spin density: 7 s on 8 vCPUs (Intel Xeon).", "r²SCAN single point with force-theorem magnetic anisotropy, continued from the converged state (12 atoms, 300 k-points, 2,400-point k-mesh for the non-self-consistent bands, spin-polarised): 5.1 min on 8 vCPUs (Intel Xeon).", "Together these used 47 vCPU-minutes."]}}